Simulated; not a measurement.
{"formula": "C4H10Cl2GaN", "space_group": "P2_1/c", "property": "refractive index and optical absorption", "method": {"name": "r²SCAN+rVV10 by independent particles, moved to HSE06's gap, without excitons, local fields, phonons or spin–orbit coupling", "program": "dft", "known_error": "In our tests on three crystals of molecules or rare-gas atoms the refractive index was 6 to 9% too high, partly because their relaxed cells are denser than the measured ones."}, "notes": ["The onsets rest on HSE06's gap, which is too narrow in such crystals, and leave out excitons, which lower a real edge and so take back much of that error, or reverse it. In our two tests, that gap lay 0.3 and 0.4 eV above the measured edge of absorption.", "The remaining notes are on the crystal's structure and ground state.", "In a crystal of molecules, the gap in r²SCAN+rVV10 was typically 35 to 45% narrower than by G₀W₀ in our tests."], "structure": {"cell": {"a": 6.391, "b": 11.619, "c": 11.663, "beta": 116.07}, "sites": [["N", "4e", 0.1912, 0.0193, 0.1124], ["H", "4e", 0.0262, 0.5274, 0.2269], ["H", "4e", 0.0381, 0.6171, 0.7491], ["H", "4e", 0.1926, 0.5502, 0.8983], ["H", "4e", 0.2442, 0.1902, 0.2775], ["H", "4e", 0.32, 0.0553, 0.0941], ["H", "4e", 0.3764, 0.0495, 0.7389], ["H", "4e", 0.4101, 0.0822, 0.6001], ["H", "4e", 0.4362, 0.6629, 0.7602], ["H", "4e", 0.4557, 0.1244, 0.4159], ["H", "4e", 0.5231, 0.155, 0.288], ["Ga", "4e", 0.0865, 0.6124, 0.4932], ["C", "4e", 0.1128, 0.5355, 0.7954], ["C", "4e", 0.2962, 0.0079, 0.2558], ["C", "4e", 0.3845, 0.1265, 0.3121], ["C", "4e", 0.4984, 0.5766, 0.7961], ["Cl", "4e", 0.017, 0.2309, 0.4473], ["Cl", "4e", 0.345, 0.6501, 0.425]], "relaxed_in": "r²SCAN+rVV10", "starting_structure": "a measured one from the Crystallography Open Database"}, "values": {"refractive_index_at_long_wavelengths": 1.63, "electronic_permittivity": 2.65, "refractive_index_at_589_nm": 1.64, "refractive_index_at_589_nm_by_polarisation": {"at 49° from c": 1.62, "along b": 1.65, "at 23° from a": 1.66}, "birefringence_at_long_wavelengths": 0.045, "birefringence_at_589_nm": 0.048, "abbe_number": 53, "onset_of_direct_absorption_at_1_per_μm_eV": 6.43, "onset_above_band_gap_eV": 0.25, "onset_of_direct_absorption_at_10_per_μm_eV": 6.78, "direct_absorption_at_589_nm_per_μm": 0, "efficiency_of_an_ideal_solar_cell_0.5_μm_thick_by_direct_absorption_percent": 0.0}, "ground_state": {"method": "r²SCAN+rVV10", "program": "dft", "energy_above_hull_meV_per_atom": 52, "magnetic_order": "none"}, "notes_on_the_results": {"notes": ["Every transition is moved up by 1.00 eV, which makes the least direct gap 6.18 eV, as in HSE06. That is also its band gap.", "The transition across r²SCAN+rVV10's least direct gap, at Γ, is forbidden or nearly so: its Kane energy 2|p|²/m is under 0.01 eV. The first transition at that point whose mean Kane energy is 1 eV or more lies 0.22 eV higher.", "Some polarisation reaches 1 per μm at 6.39 eV, and at 6.73 eV all of them do, a spread of 0.34 eV. The first polarisation lies along b and the last nearly perpendicular to the ab plane, 90° apart.", "Up to 13 eV, the mean ε₂, smoothed by 0.1 eV, has peaks of 1.5 at 7.3 eV, 1.3 at 7.9 eV and 3.7 at 10.7 eV."]}, "run_times": {"this_property": ["HSE06 single point with band energies (72 atoms, 12 k-points, bands at 6 k-points): 46 s on 32 vCPUs (Intel Xeon).", "r²SCAN+rVV10 single point with independent-particle optics (72 atoms, 24 k-points, 298 bands, k·p interpolation between the k-points): 1.8 min on 16 vCPUs (Intel Xeon).", "r²SCAN+rVV10 single point with independent-particle optics (72 atoms, 24 k-points, 1 k-point for the optics, 121 empty bands): 50 s on 16 vCPUs (Intel Xeon).", "Together these used 66 vCPU-minutes."]}}